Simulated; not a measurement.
{"formula": "Sr6PtAg2N", "space_group": "P2_1/c", "property": "Bader charges", "method": {"name": "r²SCAN, with Bader's analysis of the density", "program": "our DFT code", "known_error": "In our tests on over 100 crystals, our DFT code's and VASP's mean charges of an element differed by 0.01 e in the median, and by about 0.3 e at most, in perchlorates, where our DFT code's match a calculation with all the electrons."}, "notes": ["A Bader charge is not an oxidation state: in a salt it's usually smaller, and in an alloy it also counts how the atoms share the space.", "Our own script averages the atoms' charges, and gives any maximum of the density on a bond between two like atoms of a non-metal or metalloid to those atoms.", "Electrons between the atoms, as in an electride, count as an atom's unless the density has a maximum there.", "The values leave out spin–orbit coupling."], "structure": {"cell": {"a": 7.383, "b": 7.954, "c": 13.002, "beta": 123.9}, "sites": [["Sr", "4e", 0.16, 0.1795, 0.4521], ["Sr", "4e", 0.2759, 0.7125, 0.4497], ["Sr", "4e", 0.3678, 0.0238, 0.2665], ["Pt", "2a", 0, 0, 0], ["Ag", "4e", 0.2139, 0.0826, 0.7483], ["N", "2d", 0.5, 0, 0.5]], "relaxed_in": "r²SCAN", "starting_structure": "a calculated one from the Alexandria database"}, "values": {"mean_charges_e": {"Sr": 1.26, "Pt": -2.0, "Ag": -1.76, "N": -2.06}, "mean_basin_volumes_Å3": {"Sr": 23.6, "Pt": 44.9, "Ag": 53.5, "N": 23.6}}, "ground_state": {"method": "r²SCAN", "program": "our DFT code", "energy_above_hull_meV_per_atom": 76, "magnetic_order": "none"}, "run_times": {"this_property": ["Our DFT code, r²SCAN single point with Bader charges (20 atoms, 150 k-points): 54 s on 16 vCPUs (Intel Xeon)."]}}